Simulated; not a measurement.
{"formula": "NiPtIn4", "space_group": "P4/mmm", "property": "Bader charges", "method": {"name": "r²SCAN, with Bader's analysis of the density", "program": "our DFT code", "known_error": "In our tests on over 100 crystals, our DFT code's and VASP's mean charges of an element differed by 0.01 e in the median, and by about 0.3 e at most, in perchlorates, where our DFT code's match a calculation with all the electrons."}, "notes": ["A Bader charge is not an oxidation state: in a salt it's usually smaller, and in an alloy it also counts how the atoms share the space.", "Our own script averages the atoms' charges, and gives any maximum of the density on a bond between two like atoms of a non-metal or metalloid to those atoms.", "Electrons between the atoms, as in an electride, count as an atom's unless the density has a maximum there.", "The values leave out spin–orbit coupling."], "structure": {"cell": {"a": 4.429, "c": 6.339}, "sites": [["Ni", "1a", 0, 0, 0], ["Pt", "1d", 0.5, 0.5, 0.5], ["In", "4i", 0, 0.5, 0.2386]], "relaxed_in": "r²SCAN", "starting_structure": "a calculated one from the Alexandria database"}, "values": {"mean_charges_e": {"Ni": -0.64, "Pt": -1.3, "In": 0.48}, "mean_basin_volumes_Å3": {"Ni": 16.6, "Pt": 25.3, "In": 20.6}}, "ground_state": {"method": "r²SCAN", "program": "our DFT code", "energy_above_hull_meV_per_atom": 13, "magnetic_order": "none"}, "run_times": {"this_property": ["Our DFT code, r²SCAN single point with Bader charges (6 atoms, 720 k-points): 20 s on 4 vCPUs (AMD EPYC)."]}}